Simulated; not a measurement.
{"formula": "Sc2Se3", "space_group": "P2_1/m", "property": "phonon spectrum", "method": {"name": "harmonic phonons by finite displacements in r²SCAN+rVV10", "program": "The DFT code for the forces and phonopy 4.13 for the interpolation, with our own scripts for the force constants and sums", "known_error": "In our tests of r²SCAN on insulators without moments, the highest optical frequency at Γ, without any longitudinal shift, was typically 1.3% from the measured one (91 crystals) and the entropy at 298 K 1.2% (62), with nine in ten within about 6 and 4%, but one soft polar mode was 30% too low."}, "notes": ["The force constants are from frozen waves at 8 distinct wavevectors, on a superlattice that is at least 7 Å across.", "The LO–TO splitting is from Born charges and ε∞ found by perturbation theory with r²SCAN.", "The optical frequencies at Γ are without the shift of the longitudinal modes.", "On a superlattice under 10 Å across the displacements may be off by 5% or more, since it has few of the long waves on which they rest.", "The sums over the modes are given whether or not the crystal survives to each temperature, and leave out anharmonicity and thermal expansion.", "An instability between the calculated wavevectors could be missed, as could a weak one to a uniform strain.", "The Debye temperature is that of a Debye spectrum with the same mean frequency, and can lie far from the usual one, which rests on the sound waves.", "The dispersion's lines are in the reciprocal axes of the conventional cell, and run from Γ up to the wave that doubles the primitive cell. A point with * is interpolated, which is least sure for the lowest branches, and can make a real mode imaginary. At ζ = 0 the longitudinal modes have their shift for that direction. On a superlattice under 10 Å across, a low mode with * can be off by half or more, as one was in our test of HfVGe.", "Wavevectors q are in the reciprocal axes of the conventional cell.", "The remaining notes are on the crystal's structure and ground state.", "The gap in r²SCAN+rVV10 is typically 20 to 30% too narrow, by our tests."], "caution": "The crystal's structure or ground state is in some doubt; see the notes after the results.", "structure": {"cell": {"a": 6.682, "b": 3.848, "c": 9.649, "beta": 101.9}, "sites": [["Sc", "2e", 0.1386, 0.25, 0.1449], ["Sc", "2e", 0.2685, 0.25, 0.519], ["Se", "2e", 0.5189, 0.25, 0.3305], ["Se", "2e", 0.7583, 0.25, 0.0065], ["Se", "2e", 0.9535, 0.25, 0.6562]], "relaxed_in": "r²SCAN+rVV10", "starting_structure": "a calculated one from the Alexandria database"}, "values": {"has_imaginary_modes": false, "highest_frequency_cm-1": 319, "optical_frequencies_at_gamma_cm-1": [64, 71, 84, 99, 105, 108, 121, 127, 128, 132, 143, 149, 155, 181, 182, 190, 194, 201, 207, 210, 211, 215, 219, 276, 286, 314, 314], "highest_longitudinal_frequency_at_gamma_cm-1": 318, "frequencies_at_zone_boundary_cm-1": {"q = (0, 0, 1/2)": [33, 37, 47, 51, 67, 89, 96, 103, 104, 113, 128, 129, 131, 136, 153, 162, 182, 183, 190, 194, 199, 211, 211, 212, 218, 257, 286, 306, 308, 319], "q = (1/2, 0, 1/2)": [38, 39, 60, 72, 73, 86, 97, 101, 104, 112, 124, 128, 134, 144, 156, 162, 176, 181, 193, 194, 210, 212, 213, 216, 230, 240, 284, 286, 302, 309], "q = (1/2, 0, 0)": [47, 49, 62, 72, 76, 80, 92, 103, 106, 108, 118, 127, 133, 151, 159, 161, 177, 180, 193, 194, 206, 210, 211, 211, 245, 247, 280, 286, 305, 310], "q = (1/2, 1/2, 1/2)": [78, 78, 100, 100, 102, 102, 105, 105, 131, 131, 139, 139, 145, 145, 156, 156, 180, 180, 197, 197, 208, 208, 212, 212, 231, 231, 291, 291, 297, 297], "q = (1/2, 1/2, 0)": [79, 79, 99, 99, 104, 104, 109, 109, 130, 130, 138, 138, 143, 143, 158, 158, 181, 181, 198, 198, 206, 206, 215, 215, 235, 235, 269, 269, 311, 311], "q = (0, 1/2, 0)": [81, 81, 95, 95, 105, 105, 119, 119, 127, 127, 143, 143, 146, 146, 160, 160, 174, 174, 208, 208, 211, 211, 225, 225, 232, 232, 273, 273, 294, 294], "q = (0, 1/2, 1/2)": [83, 83, 92, 92, 107, 107, 120, 120, 127, 127, 138, 138, 147, 147, 163, 163, 175, 175, 202, 202, 211, 211, 225, 225, 241, 241, 264, 264, 297, 297]}, "dispersion_cm-1": {"(ζ, 0, 0)": {"ζ = 0": [0, 0, 0, 64, 71, 84, 99, 105, 108, 121, 127, 128, 132, 146, 149, 155, 182, 182, 191, 194, 207, 209, 210, 211, 215, 259, 286, 306, 314, 316], "ζ = 1/4*": [30, 33, 50, 64, 73, 85, 96, 99, 103, 118, 123, 128, 133, 151, 155, 160, 174, 185, 192, 194, 206, 209, 211, 211, 221, 262, 281, 299, 307, 314], "ζ = 1/2": [47, 49, 62, 72, 76, 80, 92, 103, 106, 108, 118, 127, 133, 151, 159, 161, 177, 180, 193, 194, 206, 210, 211, 211, 245, 247, 280, 286, 305, 310]}, "(0, ζ, 0)": {"ζ = 0": [0, 0, 0, 65, 71, 84, 99, 105, 108, 121, 127, 132, 134, 143, 149, 155, 181, 182, 191, 201, 202, 207, 211, 215, 219, 276, 286, 304, 314, 314], "ζ = 1/4*": [50, 54, 70, 91, 92, 99, 104, 121, 123, 131, 136, 136, 139, 145, 148, 156, 175, 176, 201, 205, 209, 209, 222, 229, 237, 262, 268, 285, 290, 304], "ζ = 1/2": [81, 81, 95, 95, 105, 105, 119, 119, 127, 127, 143, 143, 146, 146, 160, 160, 174, 174, 208, 208, 211, 211, 225, 225, 232, 232, 273, 273, 294, 294]}, "(0, 0, ζ)": {"ζ = 0": [0, 0, 0, 64, 71, 84, 99, 105, 108, 122, 127, 128, 132, 146, 149, 155, 182, 182, 191, 194, 202, 207, 210, 211, 215, 271, 286, 295, 314, 316], "ζ = 1/4*": [21, 22, 39, 58, 61, 90, 101, 104, 107, 115, 127, 128, 131, 139, 151, 160, 182, 182, 191, 194, 200, 210, 210, 211, 216, 264, 286, 300, 311, 318], "ζ = 1/2": [33, 37, 47, 51, 67, 89, 96, 103, 104, 113, 128, 129, 131, 136, 153, 162, 182, 183, 190, 194, 199, 211, 211, 212, 218, 257, 286, 306, 308, 319]}}, "density_of_states": {"bin_width_cm-1": 20, "percent_of_modes": [0, 1, 3, 7, 8, 10, 13, 10, 7, 5, 13, 6, 3, 4, 6, 4]}, "mean_frequency_cm-1": 168, "mean_frequency_by_element_cm-1": {"Sc": 207, "Se": 142}, "debye_temperature_of_the_mean_frequency_K": 322, "widest_gap_cm-1": 0, "zero_point_energy_meV_per_atom": 31.2, "vibrational_free_energy_meV_per_atom": {"50 K": 31, "100 K": 27, "200 K": 8, "298 K": -22, "600 K": -156, "1000 K": -393}, "vibrational_entropy_J_per_K_mol_atoms": {"50 K": 3.3, "100 K": 11.2, "200 K": 24.5, "298 K": 33.5, "600 K": 50.4, "1000 K": 63.0}, "isochoric_heat_capacity_J_per_K_mol_atoms": {"50 K": 7.1, "100 K": 15.7, "200 K": 21.8, "298 K": 23.4, "600 K": 24.6, "1000 K": 24.8}, "isochoric_specific_heat_at_298_K_J_per_g_K": 0.358, "mean_on_site_force_constant_N_per_m": {"Sc": 128, "Se": 108}, "rms_displacement_along_one_axis_at_298_K_Å": {"Sc": 0.096, "Se": 0.093}, "rms_displacement_along_one_axis_at_0_K_Å": {"Sc": 0.048, "Se": 0.042}, "rms_displacement_by_axis_at_298_K_Å": {"Sc": {"a": 0.103, "b": 0.091, "c": 0.096}, "Se": {"a": 0.091, "b": 0.09, "c": 0.097}}}, "ground_state": {"method": "r²SCAN+rVV10", "program": "dft", "energy_above_hull_meV_per_atom": 40, "magnetic_order": "none"}, "notes_on_the_results": {"notes": ["The zone's boundary is listed only where a wave doubles the cell. The softest mode there has 74% of its kinetic energy on Se and 26% on Sc, and moves the atoms mostly along a.", "The spectrum has no gap wider than 6 cm⁻¹.", "The remaining notes are on the crystal's structure and ground state.", "The crystal lies 40 meV per atom above another structure of this formula, one from the Materials Project in space group Fddd."]}, "run_times": {"this_property": ["r²SCAN+rVV10 single point (10 atoms, 128 k-points): 25 s on 4 vCPUs (Intel Xeon).", "r²SCAN+rVV10 single point, 82 runs: from 9 s (10 atoms, 128 k-points) to 74 s (20 atoms, 4×4×4 k-mesh) on 16 vCPUs, summing to 38 min.", "r²SCAN DFPT permittivity and Born charges with their ground state (10 atoms, 96 k-points, further k-points of its own for the field's response): 49 s on 16 vCPUs (AMD EPYC).", "phonopy, phonon spectrum and thermal properties from given force constants (10 atoms): 2 s on 4 vCPUs (AMD EPYC).", "phonopy, phonon density of states from given force constants (10 atoms): 2 s on 4 vCPUs (AMD EPYC).", "phonopy, phonon dispersion from given force constants (10 atoms): 2 s on 4 vCPUs (AMD EPYC).", "Together these used 10 vCPU-hours."]}}